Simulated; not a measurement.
{"material": "monolayer MoTe₂ on ZrSiS", "family": "contacts to monolayer semiconductors", "design": {"channel": "MoTe2", "contact": "ZrSiS", "face": null}, "system": "monolayer MoTe₂ on ZrSiS", "channel": "MoTe₂", "contact": "ZrSiS", "contact_structure": "ZrSiS type", "contact_face": "(001)", "method": "One unstrained sheet on a slab of the contact, relaxed in r²SCAN+rVV10 by our DFT code, with 0.1 eV of Gaussian smearing, from a structure that the learned potential PET-MAD had chosen and relaxed. The free sheet's HSE06 band edges, with spin–orbit shifts from r²SCAN in VASP, are placed by the electrostatic potential at the sheet's innermost atoms. The values are the cells' weighted mean.", "check_against_measurements": {"summary": "Against published spectra of 18 monolayers on clean conductors (such as those of Bruix et al.), hole barriers were 0.20 eV off (root mean square, and 0.64 at worst), and the change from one channel to another 0.13 eV off, while three monolayer transistors' electron barriers (Xing et al. and Liu et al.) were 0.16 to 0.63 eV under the calculated ones. The change from one contact to another is much less sure: in those spectra it was 0.23 eV off, no better than predicting no change (0.20), and in devices, mostly of thicker flakes that were calculated as one sheet, it was 0.34 eV off against 0.42, a gain that rests on one laboratory's series, with only 5 of 14 large calculated changes measured at half their size or more. One more measured contact gave no result, as its relaxation didn't settle. A later comparison, with one spectrum each of MoSSe, WSSe, PtTe₂, phosphorene, arsenene and PbI₂ (such as that of Sakano et al.), was worse: their hole barriers were 0.38 eV off (0.73 for phosphorene), and a change of channel 0.41 eV, against 0.73 for predicting none. Beyond those, only the dichalcogenides of Mo and W, PtSe₂, InSe and GaSe were compared. The other properties, the metallic compounds and most of the other contacts weren't.", "properties": {"electron barrier": {"bar": "missed, with an error of 0.23 eV in a change of contact in spectra, against 0.20 for predicting no change, though it met the bar in devices and, over all the spectra, for a change of channel", "least_change_taken_as_resolved": "0.45 eV"}, "hole barrier": {"bar": "missed, with an error of 0.23 eV in a change of contact in spectra, against 0.20 for predicting no change, though it met the bar in devices and, over all the spectra, for a change of channel", "least_change_taken_as_resolved": "0.45 eV"}}, "failed": {"a barrier's change between two contacts, against spectra": "an error in a change of 0.23 eV, against a bar of 0.40 and 0.20 for predicting no change, though it beat that against devices"}}, "limits": "This is an ideal, clean and static contact to an undoped sheet, unlike a metal that is evaporated straight onto one. The free sheet's edges are moved rigidly, which leaves out the contact's screening of the gap and the mixing of their states. Barriers read from transistors can be far lower. Only pure Fe, Co and Ni have spin, and no charge density wave is looked for, though a contact's free top layer can relax into one. The sheet can shift one thin slab's work function by up to about 0.3 eV.", "definitions": "The electron barrier is the sheet's conduction edge less the Fermi level, and the hole barrier the Fermi level less its valence edge. The spacing is between the two facing planes of atoms. The work of separation parts the two without letting either relax.", "free_sheet": {"structure": "2H", "lattice_A": [3.539, 3.539], "ionisation_energy_eV": 5.079, "electron_affinity_eV": 3.703}, "values": {"electron_barrier_eV": 1.066, "hole_barrier_eV": 0.31, "work_function_of_slab_underside_eV": 4.817, "vacuum_level_change_on_adding_sheet_eV": -0.041, "rigid_work_of_separation_J_per_m2": 0.308, "spacing_between_outer_planes_A": 3.505}, "cells": [{"contact_thickness": "2 layers", "contact_strains": [-0.0019, -0.0121], "area_A2": 86.76, "weight": 0.716, "values": {"electron_barrier_eV": 1.063, "hole_barrier_eV": 0.313, "work_function_of_slab_underside_eV": 4.809, "vacuum_level_change_on_adding_sheet_eV": -0.036, "rigid_work_of_separation_J_per_m2": 0.31, "spacing_between_outer_planes_A": 3.504}, "largest_force_eV_per_A": 0.004, "structure_from_learned_potential": {"cell_A": [[3.539, 0.0, 0.0], [-0.0, 24.517, 0.0], [0.0, 0.0, 35.757]], "symbols": ["Mo", "Te", "Te", "Mo", "Te", "Te", "Mo", "Te", "Te", "Mo", "Te", "Te", "Mo", "Te", "Te", "Mo", "Te", "Te", "Mo", "Te", "Te", "Mo", "Te", "Te", "S", "S", "S", "S", "S", "S", "S", "Zr", "Zr", "Zr", "Zr", "Zr", "Zr", "Zr", "Si", "Si", "Si", "Si", "Si", "Si", "Si", "Si", "Si", "Si", "Si", "Si", "Si", "Si", "Zr", "Zr", "Zr", "Zr", "Zr", "Zr", "Zr", "S", "S", "S", "S", "S", "S", "S", "S", "S", "S", "S", "S", "S", "S", "Zr", "Zr", "Zr", "Zr", "Zr", "Zr", "Zr", "Si", "Si", "Si", "Si", "Si", "Si", "Si", "Si", "Si", "Si", "Si", "Si", "Si", "Si", "Zr", "Zr", "Zr", "Zr", "Zr", "Zr", "Zr", "S", "S", "S", "S", "S", "S", "S"], "positions_A": [[2.852, 22.374, 26.958], [2.847, 24.416, 28.758], [2.843, 24.414, 25.17], [4.615, 25.438, 26.959], [4.622, 27.523, 28.695], [4.626, 27.428, 25.098], [2.852, 28.496, 26.868], [2.85, 30.602, 28.574], [2.845, 30.469, 24.987], [4.618, 31.562, 26.744], [4.624, 33.648, 28.47], [4.631, 33.558, 24.874], [2.855, 34.629, 26.656], [2.848, 36.672, 28.443], [2.841, 36.68, 24.858], [4.614, 37.705, 26.661], [4.624, 39.7, 28.505], [4.63, 39.797, 24.91], [2.854, 40.771, 26.747], [2.847, 42.746, 28.622], [2.842, 42.882, 25.035], [4.613, 43.835, 26.873], [4.622, 45.828, 28.728], [4.626, 45.919, 25.132], [-0.008, 21.008, 21.48], [0.008, 17.503, 21.472], [-0.003, 14.004, 21.472], [0.001, 10.508, 21.47], [0.006, 7.01, 21.471], [-0.007, 3.507, 21.475], [0.01, -0.001, 21.474], [1.77, 19.261, 20.494], [1.772, 15.758, 20.495], [1.771, 12.258, 20.49], [1.773, 8.758, 20.494], [1.77, 5.256, 20.492], [1.771, 1.753, 20.494], [1.77, 22.764, 20.493], [-0.001, 19.263, 18.325], [0.0, 15.76, 18.324], [-0.0, 12.258, 18.322], [0.0, 8.756, 18.323], [-0.001, 5.254, 18.324], [-0.0, 1.751, 18.325], [-0.001, 22.765, 18.325], [1.768, 21.014, 18.322], [1.769, 17.511, 18.322], [1.768, 14.009, 18.32], [1.769, 10.507, 18.32], [1.769, 7.005, 18.321], [1.768, 3.502, 18.322], [1.769, -0.001, 18.322], [0.0, 21.015, 16.145], [0.0, 17.512, 16.145], [0.0, 14.01, 16.145], [0.0, 10.508, 16.145], [0.0, 7.005, 16.145], [0.0, 3.502, 16.145], [0.0, 0.0, 16.145], [1.769, 19.264, 15.242], [1.769, 15.761, 15.242], [1.769, 12.259, 15.242], [1.769, 8.756, 15.242], [1.769, 5.254, 15.242], [1.769, 1.751, 15.242], [1.769, 22.766, 15.242], [0.0, 21.015, 13.235], [0.0, 17.512, 13.235], [0.0, 14.01, 13.235], [0.0, 10.508, 13.235], [0.0, 7.005, 13.235], [0.0, 3.502, 13.235], [0.0, 0.0, 13.235], [1.769, 19.264, 12.331], [1.769, 15.761, 12.331], [1.769, 12.259, 12.331], [1.769, 8.756, 12.331], [1.769, 5.254, 12.331], [1.769, 1.751, 12.331], [1.769, 22.766, 12.331], [0.0, 19.264, 10.152], [0.0, 15.761, 10.152], [0.0, 12.259, 10.152], [0.0, 8.756, 10.152], [0.0, 5.254, 10.152], [0.0, 1.751, 10.152], [0.0, 22.766, 10.152], [1.769, 21.015, 10.152], [1.769, 17.512, 10.152], [1.769, 14.01, 10.152], [1.769, 10.508, 10.152], [1.769, 7.005, 10.152], [1.769, 3.502, 10.152], [1.769, 0.0, 10.152], [0.0, 21.015, 7.975], [0.0, 17.512, 7.975], [0.0, 14.01, 7.975], [0.0, 10.508, 7.975], [0.0, 7.005, 7.975], [0.0, 3.502, 7.975], [0.0, 0.0, 7.975], [1.769, 19.264, 7.0], [1.769, 15.761, 7.0], [1.769, 12.259, 7.0], [1.769, 8.756, 7.0], [1.769, 5.254, 7.0], [1.769, 1.751, 7.0], [1.769, 22.766, 7.0]]}, "structure_after_dft": {"cell_A": [[3.539, 0.0, 0.0], [-0.0, 24.517, 0.0], [0.0, 0.0, 35.757]], "symbols": ["Mo", "Te", "Te", "Mo", "Te", "Te", "Mo", "Te", "Te", "Mo", "Te", "Te", "Mo", "Te", "Te", "Mo", "Te", "Te", "Mo", "Te", "Te", "Mo", "Te", "Te", "S", "S", "S", "S", "S", "S", "S", "Zr", "Zr", "Zr", "Zr", "Zr", "Zr", "Zr", "Si", "Si", "Si", "Si", "Si", "Si", "Si", "Si", "Si", "Si", "Si", "Si", "Si", "Si", "Zr", "Zr", "Zr", "Zr", "Zr", "Zr", "Zr", "S", "S", "S", "S", "S", "S", "S", "S", "S", "S", "S", "S", "S", "S", "Zr", "Zr", "Zr", "Zr", "Zr", "Zr", "Zr", "Si", "Si", "Si", "Si", "Si", "Si", "Si", "Si", "Si", "Si", "Si", "Si", "Si", "Si", "Zr", "Zr", "Zr", "Zr", "Zr", "Zr", "Zr", "S", "S", "S", "S", "S", "S", "S"], "positions_A": [[2.851, 22.377, 26.949], [2.839, 24.426, 28.741], [2.834, 24.406, 25.153], [4.608, 25.435, 26.935], [4.619, 27.533, 28.658], [4.624, 27.409, 25.065], [2.85, 28.489, 26.823], [2.838, 30.608, 28.516], [2.831, 30.451, 24.934], [4.606, 31.557, 26.678], [4.62, 33.65, 28.403], [4.629, 33.555, 24.816], [2.853, 34.631, 26.587], [2.836, 36.672, 28.384], [2.827, 36.693, 24.804], [4.603, 37.714, 26.605], [4.62, 39.699, 28.467], [4.628, 39.822, 24.878], [2.853, 40.782, 26.714], [2.838, 42.746, 28.606], [2.832, 42.902, 25.022], [4.606, 43.842, 26.86], [4.619, 45.833, 28.721], [4.624, 45.927, 25.127], [-0.011, 21.008, 21.479], [0.008, 17.501, 21.47], [-0.001, 14.003, 21.469], [-0.003, 10.509, 21.466], [0.011, 7.015, 21.465], [-0.012, 3.513, 21.477], [0.014, 0.003, 21.469], [1.768, 19.26, 20.489], [1.773, 15.757, 20.49], [1.767, 12.258, 20.487], [1.773, 8.76, 20.488], [1.768, 5.258, 20.488], [1.77, 1.755, 20.489], [1.771, 22.764, 20.49], [-0.0, 19.262, 18.325], [0.001, 15.76, 18.324], [-0.0, 12.258, 18.322], [0.001, 8.757, 18.322], [-0.0, 5.255, 18.324], [0.0, 1.753, 18.325], [0.0, 22.766, 18.326], [1.769, 21.014, 18.318], [1.77, 17.51, 18.317], [1.77, 14.009, 18.316], [1.77, 10.508, 18.315], [1.77, 7.007, 18.316], [1.769, 3.505, 18.317], [1.77, 0.001, 18.318], [0.0, 21.015, 16.127], [0.0, 17.512, 16.127], [0.0, 14.01, 16.127], [0.0, 10.508, 16.127], [0.0, 7.005, 16.127], [0.0, 3.502, 16.127], [0.0, 0.0, 16.127], [1.769, 19.264, 15.241], [1.769, 15.761, 15.241], [1.769, 12.259, 15.241], [1.769, 8.756, 15.241], [1.769, 5.254, 15.241], [1.769, 1.751, 15.241], [1.769, 22.766, 15.241], [0.0, 21.015, 13.254], [0.0, 17.512, 13.254], [0.0, 14.01, 13.254], [0.0, 10.508, 13.254], [0.0, 7.005, 13.254], [0.0, 3.502, 13.254], [0.0, 0.0, 13.254], [1.769, 19.264, 12.367], [1.769, 15.761, 12.367], [1.769, 12.259, 12.367], [1.769, 8.756, 12.367], [1.769, 5.254, 12.367], [1.769, 1.751, 12.367], [1.769, 22.766, 12.367], [0.0, 19.264, 10.174], [0.0, 15.761, 10.174], [0.0, 12.259, 10.174], [0.0, 8.756, 10.174], [0.0, 5.254, 10.174], [0.0, 1.751, 10.174], [0.0, 22.766, 10.174], [1.769, 21.015, 10.174], [1.769, 17.512, 10.174], [1.769, 14.01, 10.174], [1.769, 10.508, 10.174], [1.769, 7.005, 10.174], [1.769, 3.502, 10.174], [1.769, 0.0, 10.174], [0.0, 21.015, 8.005], [0.0, 17.512, 8.005], [0.0, 14.01, 8.005], [0.0, 10.508, 8.005], [0.0, 7.005, 8.005], [0.0, 3.502, 8.005], [0.0, 0.0, 8.005], [1.769, 19.264, 7.016], [1.769, 15.761, 7.016], [1.769, 12.259, 7.016], [1.769, 8.756, 7.016], [1.769, 5.254, 7.016], [1.769, 1.751, 7.016], [1.769, 22.766, 7.016]]}}, {"contact_thickness": "2 layers", "contact_strains": [0.0372, -0.0019], "area_A2": 65.07, "weight": 0.284, "values": {"electron_barrier_eV": 1.075, "hole_barrier_eV": 0.301, "work_function_of_slab_underside_eV": 4.838, "vacuum_level_change_on_adding_sheet_eV": -0.054, "rigid_work_of_separation_J_per_m2": 0.304, "spacing_between_outer_planes_A": 3.506}, "largest_force_eV_per_A": 0.026, "structure_from_learned_potential": {"cell_A": [[3.539, 0.0, 0.0], [-0.0, 18.388, 0.0], [0.0, 0.0, 35.379]], "symbols": ["Mo", "Te", "Te", "Mo", "Te", "Te", "Mo", "Te", "Te", "Mo", "Te", "Te", "Mo", "Te", "Te", "Mo", "Te", "Te", "S", "S", "S", "S", "S", "Zr", "Zr", "Zr", "Zr", "Zr", "Si", "Si", "Si", "Si", "Si", "Si", "Si", "Si", "Si", "Si", "Zr", "Zr", "Zr", "Zr", "Zr", "S", "S", "S", "S", "S", "S", "S", "S", "S", "S", "Zr", "Zr", "Zr", "Zr", "Zr", "Si", "Si", "Si", "Si", "Si", "Si", "Si", "Si", "Si", "Si", "Zr", "Zr", "Zr", "Zr", "Zr", "S", "S", "S", "S", "S"], "positions_A": [[2.611, 3.227, 26.415], [2.606, 5.259, 28.215], [2.6, 5.284, 24.619], [4.374, 6.296, 26.436], [4.382, 8.294, 28.286], [4.388, 8.386, 24.695], [2.612, 9.362, 26.527], [2.607, 11.368, 28.37], [2.601, 11.438, 24.779], [4.374, 12.422, 26.596], [4.381, 14.474, 28.379], [4.387, 14.451, 24.79], [2.611, 15.485, 26.574], [2.609, 17.568, 28.306], [2.603, 17.478, 24.71], [4.376, 18.546, 26.483], [4.38, 20.621, 28.224], [4.387, 20.555, 24.629], [-0.017, 14.711, 21.192], [0.017, 11.025, 21.194], [-0.01, 7.347, 21.192], [0.001, 3.677, 21.193], [0.012, 0.004, 21.192], [1.771, 12.87, 20.254], [1.772, 9.192, 20.255], [1.77, 5.515, 20.257], [1.773, 1.838, 20.257], [1.77, 16.549, 20.254], [-0.0, 12.87, 18.099], [0.0, 9.193, 18.098], [-0.001, 5.515, 18.098], [0.001, 1.838, 18.098], [-0.001, 16.548, 18.098], [1.768, 14.709, 18.11], [1.77, 11.032, 18.11], [1.768, 7.354, 18.11], [1.769, 3.676, 18.111], [1.769, -0.001, 18.111], [0.0, 14.71, 15.944], [0.0, 11.033, 15.944], [0.0, 7.355, 15.944], [0.0, 3.678, 15.944], [0.0, 0.0, 15.944], [1.769, 12.872, 15.08], [1.769, 9.194, 15.08], [1.769, 5.516, 15.08], [1.769, 1.839, 15.08], [1.769, 16.549, 15.08], [0.0, 14.71, 13.119], [0.0, 11.033, 13.119], [0.0, 7.355, 13.119], [0.0, 3.678, 13.119], [0.0, 0.0, 13.119], [1.769, 12.872, 12.254], [1.769, 9.194, 12.254], [1.769, 5.516, 12.254], [1.769, 1.839, 12.254], [1.769, 16.549, 12.254], [0.0, 12.872, 10.09], [0.0, 9.194, 10.09], [0.0, 5.516, 10.09], [0.0, 1.839, 10.09], [0.0, 16.549, 10.09], [1.769, 14.71, 10.09], [1.769, 11.033, 10.09], [1.769, 7.355, 10.09], [1.769, 3.678, 10.09], [1.769, 0.0, 10.09], [0.0, 14.71, 7.93], [0.0, 11.033, 7.93], [0.0, 7.355, 7.93], [0.0, 3.678, 7.93], [0.0, 0.0, 7.93], [1.769, 12.872, 7.0], [1.769, 9.194, 7.0], [1.769, 5.516, 7.0], [1.769, 1.839, 7.0], [1.769, 16.549, 7.0]]}, "structure_after_dft": {"cell_A": [[3.539, 0.0, 0.0], [-0.0, 18.388, 0.0], [0.0, 0.0, 35.379]], "symbols": ["Mo", "Te", "Te", "Mo", "Te", "Te", "Mo", "Te", "Te", "Mo", "Te", "Te", "Mo", "Te", "Te", "Mo", "Te", "Te", "S", "S", "S", "S", "S", "Zr", "Zr", "Zr", "Zr", "Zr", "Si", "Si", "Si", "Si", "Si", "Si", "Si", "Si", "Si", "Si", "Zr", "Zr", "Zr", "Zr", "Zr", "S", "S", "S", "S", "S", "S", "S", "S", "S", "S", "Zr", "Zr", "Zr", "Zr", "Zr", "Si", "Si", "Si", "Si", "Si", "Si", "Si", "Si", "Si", "Si", "Zr", "Zr", "Zr", "Zr", "Zr", "S", "S", "S", "S", "S"], "positions_A": [[2.617, 3.227, 26.383], [2.601, 5.256, 28.193], [2.593, 5.296, 24.606], [4.368, 6.301, 26.419], [4.385, 8.289, 28.288], [4.392, 8.404, 24.7], [2.618, 9.365, 26.531], [2.602, 11.368, 28.382], [2.595, 11.442, 24.792], [4.369, 12.421, 26.606], [4.385, 14.481, 28.383], [4.392, 14.44, 24.795], [2.618, 15.48, 26.571], [2.603, 17.577, 28.289], [2.596, 17.46, 24.701], [4.37, 18.542, 26.459], [4.384, 20.624, 28.194], [4.392, 20.548, 24.609], [-0.021, 14.718, 21.19], [0.018, 11.026, 21.195], [-0.009, 7.344, 21.197], [-0.004, 3.679, 21.197], [0.014, 0.012, 21.195], [1.768, 12.871, 20.252], [1.773, 9.191, 20.255], [1.765, 5.515, 20.259], [1.773, 1.842, 20.258], [1.768, 16.553, 20.254], [-0.001, 12.872, 18.099], [0.001, 9.193, 18.1], [-0.001, 5.516, 18.1], [0.001, 1.84, 18.1], [-0.001, 16.551, 18.099], [1.768, 14.712, 18.113], [1.77, 11.032, 18.113], [1.769, 7.353, 18.113], [1.769, 3.678, 18.113], [1.77, 0.003, 18.113], [0.0, 14.71, 15.927], [0.0, 11.033, 15.927], [0.0, 7.355, 15.927], [0.0, 3.678, 15.927], [0.0, 0.0, 15.927], [1.769, 12.872, 15.078], [1.769, 9.194, 15.078], [1.769, 5.516, 15.078], [1.769, 1.839, 15.078], [1.769, 16.549, 15.078], [0.0, 14.71, 13.123], [0.0, 11.033, 13.123], [0.0, 7.355, 13.123], [0.0, 3.678, 13.123], [0.0, 0.0, 13.123], [1.769, 12.872, 12.275], [1.769, 9.194, 12.275], [1.769, 5.516, 12.275], [1.769, 1.839, 12.275], [1.769, 16.549, 12.275], [0.0, 12.872, 10.095], [0.0, 9.194, 10.095], [0.0, 5.516, 10.095], [0.0, 1.839, 10.095], [0.0, 16.549, 10.095], [1.769, 14.71, 10.095], [1.769, 11.033, 10.095], [1.769, 7.355, 10.095], [1.769, 3.678, 10.095], [1.769, 0.0, 10.095], [0.0, 14.71, 7.946], [0.0, 11.033, 7.946], [0.0, 7.355, 7.946], [0.0, 3.678, 7.946], [0.0, 0.0, 7.946], [1.769, 12.872, 6.997], [1.769, 9.194, 6.997], [1.769, 5.516, 6.997], [1.769, 1.839, 6.997], [1.769, 16.549, 6.997]]}}], "run_times": ["starting structure from the learned potential PET-MAD, 2 runs (78 to 108 atoms): 37 to 45 s each on 16 vCPUs (AMD EPYC).", "r²SCAN+rVV10 relaxation in our DFT code (108 atoms): 461 s on 60 vCPUs (AMD EPYC).", "r²SCAN+rVV10 single point in our DFT code, 2 runs (78 to 108 atoms): 135 to 293 s each on 60 vCPUs (AMD EPYC, Intel Xeon).", "r²SCAN+rVV10 single points on the whole and its two parts in our DFT code (108 atoms): 243 s on 60 vCPUs (Intel Xeon).", "r²SCAN+rVV10 relaxation in our DFT code (78 atoms): 354 s on 16 vCPUs (AMD EPYC).", "r²SCAN+rVV10 single points on the whole and its two parts in our DFT code (78 atoms): 183 s on 16 vCPUs (AMD EPYC)."]}